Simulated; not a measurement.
{"formula": "GdPdSn", "space_group": "Pnma", "property": "Mössbauer parameters", "of": {"nucleus": "155Gd"}, "method": {"name": "r²SCAN", "program": "dft", "known_error": "In our tests its isomer shifts missed 17 measured ones by 0.02 mm/s on average, of a range of 0.7."}, "notes": ["The parameters are for atoms at rest. Velocities are for the γ ray of 86.5 keV. The coupling is eQVzz, for the ground level's tabulated quadrupole moment Q of +1270 mb (Stone, IAEA, INDC(NDS)-0833, 2021).", "The isomer shift is against a source in SmPd₃, from the density at the nucleus by a straight line that is fitted to the measured shifts of 17 sites. Thirteen of those sites are in closely related silicides, and none is in an oxide. In our tests on three metals, Vzz was 0.4 to 1.6 times the measured one.", "Spin–orbit coupling is left out, which can move the gradients at and beside Gd and Sn. In our tests it moved some heavy elements' by next to nothing, and Bi's in Bi₂Se₃ by over half.", "The gradients are those of the magnetic state, whose order, uneven filling of the orbitals or slight distortion can give a site a gradient or an asymmetry that the structure's symmetry forbids.", "Where the asymmetry is near 1, the signs and Vzz's axis say little.", "The remaining notes are on the crystal's structure and ground state.", "r²SCAN can choose the wrong magnetic order in a metal."], "caution": "The crystal's structure or ground state is in some doubt; see the notes after the results.", "values": {"sites": {"Gd": {"isomer_shift_mm_per_s": 0.48, "quadrupole_coupling_mm_per_s": 0.97, "Vzz_1e21_V_per_m2": 2.21, "asymmetry": 0.82, "Vzz_axis": "towards a neighbouring Sn"}}}, "structure": {"cell": {"a": 7.31, "b": 4.646, "c": 7.942}, "sites": [["Gd", "4c", -0.0109, 0.25, 0.2048], ["Pd", "4c", 0.2022, 0.25, 0.5838], ["Sn", "4c", 0.308, 0.25, 0.912]], "relaxed_in": "r²SCAN", "starting_structure": "a measured one from the Crystallography Open Database"}, "ground_state": {"method": "r²SCAN", "program": "dft", "energy_above_hull_meV_per_atom": 0, "magnetic_order": "antiferromagnetic"}, "notes_on_the_results": {"notes": ["No hyperfine field is given, since in our tests at Eu and Gd its contact part was 3 to 8 times the whole measured field.", "The remaining notes are on the crystal's structure and ground state.", "Learned potentials relaxed some other structures of this formula and put them higher, and DFT didn't calculate them, so one may still be lower."]}, "run_times": {"this_property": ["r²SCAN single point with electric field gradients, 2 runs (24 atoms, spin-polarised): 94 s (160 k-points) and 5.6 min (360 k-points) on 16 vCPUs (AMD EPYC)."]}}